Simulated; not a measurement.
{"formula": "Cu2BeSiSe4", "space_group": "I-42m", "property": "point defect", "of": {"defect": "Ni on Cu's site"}, "method": {"name": "HSE06 supercell at one k-point, with the atoms held where r²SCAN left them after a search in PBEsol, and corrected for its size", "program": "VASP 6.6.1, with our DFT code for the band gap and the permittivities, and pydefect 0.10.1 for the correction", "known_error": "Twelve levels of V to Ni in five semiconductors, none an oxide or halide, lay 0.2 eV too near the valence band on average and up to 0.75."}, "notes": ["Charges from +3 to −1 were calculated, in a supercell of 48 atoms whose images lie 10.1 Å apart. There, at one mean-value k-point, away from Γ, VASP relaxed 21 defect structures with PBEsol, and then, with r²SCAN, the best at each charge that the defect held. A relaxation stops, often at its first step in the second functional, once it is predicted to gain under 4 meV more in the first or 8 meV in the second, and that gain is counted. One that runs out of steps may have up to 50 meV left. The size correction (after Kumagai and Oba) uses a static permittivity of 9.5 to 10.0 by axis.", "Where Ni has a partly filled d or f shell, its levels are less sure, since its structures and spins come from semilocal functionals, and a hybrid too can misplace such a shell.", "Only the nearest neighbours are listed, so longer bonds may be left out.", "The remaining notes are on the crystal's structure and ground state.", "Another structure of this formula, one from our own calculations in space group I-4, lies 34 meV per atom below the crystal.", "r²SCAN puts Cu's and Ag's filled d levels too high, so such a compound's gap is typically 0.6 to 1.1 eV too narrow, and can close."], "values": {"host_band_gap_eV": 1.7, "stable_charges": [1, 0], "transition_levels": [{"charges": "+1/0", "above_valence_band_eV": 0.13, "below_conduction_band_eV": 1.57}]}, "structure": {"cell": {"a": 5.312, "c": 11.176}, "sites": [["Cu", "4d", 0, 0.5, 0.25], ["Be", "2a", 0, 0, 0], ["Si", "2b", 0, 0, 0.5], ["Se", "8i", 0.247, 0.247, 0.1187]], "relaxed_in": "r²SCAN", "starting_structure": "a calculated one, made by putting other elements into a structure from the Materials Project or the Crystallography Open Database and relaxing it with the learned potential PET-OMat"}, "ground_state": {"method": "r²SCAN", "program": "our DFT code", "energy_above_hull_meV_per_atom": 37, "magnetic_order": "none"}, "notes_on_the_results": {"notes": ["VASP then ran HSE06 on three of the defect's structures and on the perfect cell, with the atoms held. Those are the states that were stable in r²SCAN or might become so, with any other spin that lay lowest in PBEsol but that neither of the two could hold, and the hybrid hasn't tested any other charge. The valence-band top is the perfect cell's highest level, moved by r²SCAN's step from its k-point to the true top, and the gap of 1.7 eV is HSE06's by our DFT code.", "As the Fermi level rises through the gap, the defect's charge goes from +1 to 0. (+1/0) lies 0.13 eV above the valence-band top and 1.57 eV below the conduction-band bottom. No negative state was found to be stable in the gap (though the crossing (0/−1) lies only 0.34 eV inside the conduction band).", "Counting from the valence-band top, the study from r²SCAN's energies, in the same gap, has (0/−1) at 1.47 eV.", "At a charge of +1, with two unpaired electrons and 74% of the atoms' spin on one Ni, it has 4 Se at 2.37 Å, where Cu had 4 Se at 2.38 Å. At a charge of 0, with one unpaired electron and 93% of the atoms' spin on one Ni, it has 4 Se at 2.34 to 2.39 Å, where Cu had 4 Se at 2.38 Å."]}, "run_times": {"this_property": ["Our DFT code, r²SCAN single point (8 atoms, 75 k-points): 9 s on 4 vCPUs (AMD EPYC).", "Our DFT code, HSE06 single point with band energies (8 atoms, 5×5×5 k-mesh, bands at 5 k-points): 1.8 min on 16 vCPUs (AMD EPYC).", "Our DFT code, r²SCAN single point with band energies (8 atoms, 147 k-points, bands at 4 k-points): 9 s on 4 vCPUs (AMD EPYC).", "Our DFT code, r²SCAN DFPT Γ-point phonons, permittivity and Born charges with their ground state (8 atoms, 147 k-points, 9×9×9 k-mesh for the density and further k-points of its own for the field's response): 55 s on 16 vCPUs (AMD EPYC).", "pydefect, finite-size charge corrections, 25 runs: 2 to 3 s each on 4 vCPUs, summing to 54 s.", "Its runs, timed or not, include those on the perfect crystal, and the semilocal search for the defect's structures."]}}